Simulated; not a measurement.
{"formula": "LaGaF6", "space_group": "Fm-3m", "property": "Seebeck coefficient against doping and temperature", "of": {"carriers": "holes"}, "method": {"name": "Boltzmann equation at a constant relaxation time, on r²SCAN's bands with spin–orbit coupling", "program": "The DFT code and BoltzTraP2 26.3.1", "known_error": "In our only tests with gaps over 1 eV in r²SCAN, on three oxides and TiCoSb, whose gaps reach 2.2 eV, it fell short of all 14 measured coefficients, typically by a third."}, "notes": ["BoltzTraP2 interpolated the bands from 29 k-points that symmetry leaves distinct, and misses further points near the edges by about 2 meV.", "Each mass is that of one parabolic band with as many holes and the same conductivity or Seebeck coefficient.", "While one sign of carrier conducts, the coefficient depends on how the relaxation time changes with energy, and not on its length. The second set of values has scattering in proportion to the density of states, which in doped crystals missed measurements by more, nearly always falling short, and sometimes had the wrong sign.", "Doping only moves the Fermi level in the static crystal's bands, which is crude at 10²¹ per cm³. Phonon drag and polarons are left out, and whether the crystal can be so doped or so heated isn't calculated.", "The remaining notes are on the crystal's structure and ground state.", "The gap of a halide in r²SCAN is typically 25 to 35% too narrow, by our tests."], "caution": "Some of these results are doubtful; see the notes after them.", "structure": {"cell": {"a": 8.439}, "sites": [["La", "4a", 0, 0, 0], ["Ga", "4b", 0.5, 0.5, 0.5], ["F", "24e", 0.2761, 0, 0]], "relaxed_in": "r²SCAN", "starting_structure": "a calculated one from the Alexandria database"}, "values": {"net_doping_per_cm3": [1e+18, 1e+19, 1e+20, 1e+21], "seebeck_coefficient_microvolt_per_K": {"300 K": [849, 651, 452, 254], "600 K": [905, 706, 508, 310], "900 K": [933, 735, 536, 338]}, "seebeck_coefficient_with_scattering_by_density_of_states_microvolt_per_K": {"300 K": [823, 625, 427, 233], "600 K": [917, 719, 521, 325], "900 K": [961, 763, 565, 367]}, "conductivity_over_relaxation_time_1e18_per_ohm_m_s": {"300 K": [0.0036, 0.036, 0.36, 3.5], "600 K": [0.0028, 0.028, 0.28, 2.7], "900 K": [0.0024, 0.024, 0.24, 2.4]}, "fermi_level_below_the_valence_band_top_eV": {"300 K": [-0.2, -0.14, -0.08, -0.02], "600 K": [-0.45, -0.33, -0.21, -0.09], "900 K": [-0.71, -0.53, -0.35, -0.17]}, "conductivity_mass_in_electron_masses": {"300 K": [7.8, 7.8, 7.8, 8.0], "600 K": [10, 10, 10, 10], "900 K": [12, 12, 12, 12]}, "seebeck_mass_in_electron_masses": {"300 K": [16, 16, 16, 15], "600 K": [12, 12, 12, 12], "900 K": [10, 10, 10, 9.9]}, "highest_power_factor_over_relaxation_time_1e10_W_per_m_K2_s": {"300 K": 23, "600 K": 26, "900 K": 27}, "doping_at_that_power_factor_per_cm3": {"300 K": 1e+21, "600 K": 1e+21, "900 K": 1e+21}, "seebeck_coefficient_at_that_power_factor_microvolt_per_K": {"300 K": 254, "600 K": 310, "900 K": 338}, "gap_of_these_bands_eV": 7.34}, "ground_state": {"method": "r²SCAN", "program": "dft", "energy_above_hull_meV_per_atom": 82, "magnetic_order": "none"}, "notes_on_the_results": {"notes": ["The holes are so heavy that they may hop rather than move in bands, which the calculation assumes.", "The bands have a gap of 7.34 eV, against a gap of 7.38 eV without spin–orbit coupling. r²SCAN puts empty f bands too low and filled ones too high, so these results would be unreliable if the narrow f bands of La lay near a band edge, which this calculation doesn't tell.", "Within 0.3 eV of their top, the valence bands have maxima at Γ (one valley, shared by 2 bands) and at Γ (one valley, 0.03 eV lower).", "The highest power factor is sought among the dopings of 10¹⁷ to 10²¹ per cm³ that give the coefficient the carriers' own sign, and leave the Fermi level within 0.5 eV of the gap. At 300, 600 and 900 K it is still rising at one of those limits."]}, "run_times": {"this_property": ["r²SCAN+SOC single point with band energies (8 atoms, 4×4×4 k-mesh, bands at 20 k-points): 17 s on 4 vCPUs (Intel Xeon).", "r²SCAN+SOC single point with band energies (8 atoms, 4×4×4 k-mesh, bands at 37 k-points): 8 s on 16 vCPUs (Intel Xeon).", "BoltzTraP2, band interpolation and Boltzmann transport (8 atoms, 20 bands, 29 irreducible k-points): 11 s on 4 vCPUs (AMD EPYC).", "BoltzTraP2, band interpolation and search for valleys (8 atoms, 20 bands, 29 irreducible k-points): 4 s on 4 vCPUs (AMD EPYC).", "Together these used 4.3 vCPU-minutes."]}}